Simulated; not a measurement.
{"formula": "VMnRuPt", "space_group": "Pmmm", "property": "magnetic moments under pressure", "method": {"name": "r²SCAN, from cells of slightly less and more volume with the shape and atoms relaxed, at 0 K", "program": "dft", "known_error": "In our tests of r²SCAN on three strongly magnetic metals, the net moment's fall with pressure was within 12% of the measured one in two of them, but three times too small in YFe₂, and in 29 crystals whose d ln m/d ln V was 1 or more, another meta-GGA found no magnetic order in half, and typically differed by a factor of two in the rest."}, "notes": ["r²SCAN can give V, Cr or Mn moments that are too large, or that the real metal lacks, and may then make it far too soft. In one test, on ten metals in which a third or more of the atoms were of those elements and had at least 1 μB, three bulk moduli were 24 to 43% below the measured ones, and the rest within 18%.", "The values leave out spin–orbit coupling.", "The remaining notes are on the crystal's structure and ground state.", "r²SCAN can give a metal moments that are too large, or that the real one lacks, and can choose the wrong order."], "caution": "Some of these results are doubtful; see the notes after them.", "structure": {"cell": {"a": 3.534, "b": 3.873, "c": 4.095}, "sites": [["V", "1a", 0, 0, 0], ["Mn", "1g", 0, 0.5, 0.5], ["Ru", "1f", 0.5, 0.5, 0], ["Pt", "1d", 0.5, 0, 0.5]], "relaxed_in": "r²SCAN", "starting_structure": "a calculated one from the Alexandria database"}, "values": {"log_moment_slope_with_log_volume": 3.11, "hydrostatic_bulk_modulus_GPa": 142}, "ground_state": {"method": "r²SCAN", "program": "dft", "energy_above_hull_meV_per_atom": 137, "magnetic_order": "ferrimagnetic"}, "notes_on_the_results": {"notes": ["With 2% less and more volume (steps of 0.02 in ln V), and the shape and atoms relaxed, in the same magnetic order, the pressure changes by +2.96 and −2.71 GPa, which is a bulk modulus of 142 GPa. Each 1% of volume changes a by −0.30%, b by 0.52% and c by 0.77%.", "The integral of the spin density's size, which is 1.52 μB per atom, changes by −6.31% when squeezed and by +6.12% when stretched, so d ln m/d ln V is 3.11. The net moment changes by −0.305 and +0.267 μB per formula unit.", "Its elastic constants give a hydrostatic bulk modulus of 132 GPa instead, so the modulus and any slopes are rough."]}, "run_times": {"this_property": ["r²SCAN relaxation in a fixed cell, 8 runs (4 atoms, 3,696 k-points, spin-polarised, 1 step): 20 to 30 s each on 16 vCPUs (Intel Xeon), summing to 3.5 min."]}}